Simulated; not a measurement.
{"fragment": "CH2C(C)CHC", "formula": "C5H3", "face": "Ru(0001)", "about": "Part of a network of reactions for the thermal atomic layer deposition of Ru on itself. The slab was cut from the crystal at rev-vdW-DF2's lattice (a = 2.711, c = 4.276 Å), and is 6.4 Å thick, with its lowest 50% of atoms held. In rev-vdW-DF2's tests of this slab with Cl, CO and an adatom, a finer k-mesh than the energies' moved an energy of adsorption by up to 0.01 eV (0.5%), a wider cell (where the site was the same) by 0.01 eV (0.6%), and more held layers by 0.07 eV (3.3%), where the percentages are of those energies' mean size.", "method": "Plane-wave PAW DFT. rev-vdW-DF2 made the structures and vibrations, from starts that learned potentials proposed, and r²SCAN+rVV10, optB88-vdW and RPBE are single points on those structures. optB88-vdW is close kin to rev-vdW-DF2, so their agreement shows little, and RPBE has no dispersion, so it binds large fragments too weakly. A star marks what is adsorbed. Each fragment is alone in its cell on a clean face, where a film that grows is crowded and rough. Energies are electronic, with no zero-point energy unless they say so. The slab is Ru64, with its lowest 32 atoms held, in a cell of 1.02 nm² by 22.5 Å, with a dipole correction. Its k-mesh is 2×2 shifted for structures and 3×3 shifted for energies, which are extrapolated from a Gaussian smearing of 0.2 eV. Each energy had a search for lower electronic states. rev-vdW-DF2's also tested for a magnet, and the other methods have spin only where it found one. Free molecules and solids were relaxed in rev-vdW-DF2 too, in cells and meshes of their own, and each method has one cutoff for them and the slab. Atoms count as bonded within 1.22 times the sum of their covalent radii plus 0.1 Å, and hollows of different stacking aren't told apart. Wavenumbers are with the slab held still, so by the reduced mass the stretch of a bond to one of its atoms is too low, by up to about half where that atom is much the lighter.", "search": "The learned potential PET-MAD relaxed 112 starts, which were made by docking it at random sites. It then tried 96 changes to the lowest. Another learned potential relaxed 144 more starts. DFT relaxed 2 of the proposed structures.", "known_errors": ["Against 9 binding energies of H, O and small molecules on Ru, Rh and Ir, derived from measurements, the mean absolute error was 0.33 eV (29% of the mean size) in rev-vdW-DF2, 0.49 (43%) in r²SCAN+rVV10, 0.33 (29%) in optB88-vdW and 0.29 (25%) in RPBE. In rev-vdW-DF2, all of them were too strong. RPBE's error is mostly that of NH₃ and two alkanes, which it binds too weakly or not at all. In rev-vdW-DF2, 7 differences between them of over 0.2 eV (0.61 on average) were 25% off, and 100% had the right sign. So rev-vdW-DF2 missed our pass mark (0.2 eV and 25%, with differences under 50% off and 85% right in sign). Trends between faces are barely tested. No measured case had a halogen, a precursor or a large ligand, or was on Mo or a compound.", "A random 75 early fragments were searched again, about three times as hard and from another seed. In rev-vdW-DF2 that found a state over 0.1 eV lower (3% of a mean formation energy) in 6 of them, by at most 0.8 eV. The larger ones among them had had about 50 to 65 starts on PET-MAD, where later ones have 112."], "first_starts_that_became_something_else_on_PET-MAD": {"CCH2CCHC*": 2, "CH2CCHCC*": 1, "cyclo[C(CH2)CCCH]*": 1, "CCHCH2CC*": 1, "others": 1}, "formation_energy_eV": {"reaction": "5 CH4(g) → CH2C(C)CHC* + 8.5 H2(g)", "rev-vdW-DF2": 4.3, "r²SCAN+rVV10": 4.79, "optB88-vdW": 4.49, "RPBE": 6.11, "range": "1.81 eV, 37% of their mean size (0.49 eV without RPBE)", "signs": "agree"}, "in_rev-vdW-DF2": {"bonded": "C to 3 Ru (×2); C to 1 Ru (×3)", "bonds_to_the_slab_Å": {"C1–Ru(s)": [2.0, 2.02, 2.1], "C2–Ru(s)": [2.29], "C4–Ru(s)": [2.21], "C5–Ru(s)": [1.99, 2.01, 2.11], "C6–Ru(s)": [2.29]}, "own_bonds_Å": {"C1–C2": 1.42, "C2–H3": 1.09, "C2–C4": 1.48, "C4–C5": 1.46, "C4–C6": 1.42, "C6–H7": 1.09, "C6–H8": 1.09}, "bader_charge_e": -1.06, "bader_charges_e": {"C1": -0.48, "C2": -0.09, "H3": 0.07, "C4": -0.04, "C5": -0.49, "C6": -0.13, "H7": 0.06, "H8": 0.04}, "work_function_eV": {"clean": 5.3, "with_it": 4.86}, "d_band_centre_of_the_bonded_atoms_when_clean_eV": -1.46, "largest_move_of_a_slab_atom_Å": 0.18, "wavenumbers_cm-1": "162 234 294 332 391 410 494 507 580 602 665 723 763 881 887 985 1126 1216 1255 1322 1428 3026 3054 3114", "poses_and_their_eV_above_it_on_the_structures_mesh": [["C to 3 Ru (×2); C to 1 Ru (×3)", 0.0], ["C to 3 Ru (×2); C to 1 Ru (×3)", 0.47]], "structure_Å": "C1 0.00 0.00 1.32; C2 -0.58 -0.99 2.16; H3 -1.31 -0.78 2.95; C4 0.14 -2.28 2.12; C5 1.34 -2.26 1.29; C6 -0.44 -3.56 2.37; H7 0.21 -4.39 2.64; H8 -1.46 -3.61 2.76; Ru(s) 1.38 -0.72 0.03; Ru(s) -0.06 1.60 0.12; Ru(s) -1.45 -0.83 0.05; Ru(s) -0.14 -3.21 0.13; Ru(s) 2.69 -3.16 0.11"}, "run_times": ["a search for a fragment's poses with the learned potential PET-MAD (72 atoms): 352 s on 16 vCPUs (AMD EPYC).", "relaxations with a learned potential, and not DFT (72 atoms): 19 s on one shared H100.", "rev-vdW-DF2 relaxation of a slab, 3 runs (64 to 72 atoms): 29 to 87 s each on 16 vCPUs (AMD EPYC).", "rev-vdW-DF2 single point on a slab, with a search for lower electronic states, 3 runs (64 to 72 atoms): 16 to 310 s each on 16 vCPUs (AMD EPYC).", "r²SCAN+rVV10 single point on a slab, with a search for lower electronic states, 2 runs (64 to 72 atoms): 130 to 201 s each on 16 vCPUs (AMD EPYC).", "optB88-vdW single point on a slab, with a search for lower electronic states, 2 runs (64 to 72 atoms): 32 to 50 s each on 16 vCPUs (AMD EPYC).", "RPBE single point on a slab, with a search for lower electronic states, 2 runs (64 to 72 atoms): 24 to 34 s each on 16 vCPUs (AMD EPYC).", "rev-vdW-DF2 force constants of an adsorbate by finite differences in the DFT code, 2 runs (72 atoms): 260 to 285 s each on 16 vCPUs (AMD EPYC)."]}